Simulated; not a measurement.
{"formula": "VAuZn", "space_group": "Cmcm", "property": "magnetic ground state among collinear orders", "method": {"name": "r²SCAN", "program": "dft", "known_error": "On metals of V to Ni other than oxides and halides in our tests, it told rightly whether a magnet has a net moment or is an antiferromagnet in 82 of 96, made strong magnets' net moments 14% too large on average, and gave moments to 13 of 22 that have no magnetic order. Its competing phases and elements may have used any of our builds. Put on one zero, their energies agreed within 0.13 meV per atom in nine of ten, but about one magnetic run in fifty ended in another state."}, "notes": ["The moments are spins alone, and a site's is that within a sphere whose radius is about 0.4 of its atom's shortest bond.", "The values with spin–orbit coupling rest on a further run, with no atom moved and the spins started along c. All the others leave it out.", "Plain r²SCAN's moments in the antiferromagnetic metals that we tested were about right where the measured ones are large, but 1 to 2 μB too high where those are about 2 μB or less. Plain r²SCAN also gives moments, small or large, to many metals that have no magnetic order.", "r²SCAN's large moments on V made several metals' volumes over 5% too large in our tests."], "caution": "Some of these results are doubtful; see the notes after them.", "structure": {"cell": {"a": 3.672, "b": 12.597, "c": 3.917}, "sites": [["V", "4c", 0, 0.2477, 0.25], ["Au", "4c", 0, 0.9144, 0.25], ["Zn", "4c", 0, 0.5862, 0.25]], "relaxed_in": "r²SCAN", "starting_structure": "a calculated one from the Alexandria database"}, "values": {"magnetic_order": "antiferromagnetic", "kind_of_order_is_decided_in_this_method": true, "net_moment_μB_per_formula_unit": 0.0, "site_moments_μB": {"V": [1.78, -1.78]}, "with_spin_orbit": {"sizes_of_spin_moments_μB": {"V": 1.76}}, "without_it_on_the_same_k_points": {"sizes_of_spin_moments_μB": {"V": 1.78}}, "list_of_orders": [{"order": "the ground state's order (spins opposed in all of the V–V pairs at 2.69 Å, none at 3.67 Å, none at 6.54 Å and all at 6.56 Å)", "energy_meV_per_magnetic_atom": -246}, {"order": "spins opposed in all of the V–V pairs at 2.69 Å, none at 3.67 Å, all at 6.54 Å and none at 6.56 Å", "energy_meV_per_magnetic_atom": -217}, {"order": "spins opposed in half of the V–V pairs at 2.69 Å, all at 3.67 Å, half at 6.54 Å and half at 6.56 Å", "energy_meV_per_magnetic_atom": -170}, {"order": "spins opposed in half of the V–V pairs at 2.69 Å, all at 3.67 Å, all at 6.54 Å and half at 6.56 Å", "energy_meV_per_magnetic_atom": -101}, {"order": "parallel spins (0.1 μB on V)", "energy_meV_per_magnetic_atom": 0}]}, "ground_state": {"method": "r²SCAN", "program": "dft", "energy_above_hull_meV_per_atom": 0}, "notes_on_the_results": {"notes": ["By their coarse meshes of k-points, the list's energies can be several meV off.", "Spins are opposed in all of the V–V pairs at 2.69 Å and in none at 3.67 Å. The spins form alternating (011) layers, 1.9 Å apart. Only some starts reach its moments, and DFT often gives such a metal moments that the real one lacks, so this one's may not be real.", "This is the lowest state found from 19 collinear starts. The list's distances and energies, per V, are from rougher runs with fewer k-points, on one structure close to the final one. With the two compared states relaxed and with the full k-points, this state lies 211 meV per V below the state without moments. The list leaves out further states, from −81 up."]}}